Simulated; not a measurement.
{"formula": "C3H18N3Na3O9S3", "space_group": "R-3", "property": "effective masses", "method": {"name": "r²SCAN+rVV10 without spin–orbit coupling or phonons, as the bare bands' conductivity masses, averaged over each edge's carriers at 300 K", "program": "The DFT code and BoltzTraP2 26.3.1"}, "notes": ["A carrier's mass is the harmonic mean over directions.", "The distance to the next band is the least at one k-point, among the states within 0.1 eV of the edge.", "A density-of-states mass gives the effective density of states at 300 K, and can lie under the conductivity mass where a band isn't parabolic.", "Values are capped at 50 mₑ. A heavier mass is only rough, and the interpolation's noise can make it far too light.", "Coordinates of k are in the reciprocal axes of the conventional cell.", "The remaining notes are on the crystal's structure and ground state.", "The gap in r²SCAN+rVV10 is typically 20 to 30% too narrow, by our tests."], "caution": "Some of these results are doubtful; see the notes after them.", "structure": {"cell": {"a": 17.378, "c": 9.458}, "sites": [["Na", "18f", 0.0316, 0.4244, 0.4302], ["C", "18f", 0.0385, 0.9501, 0.2619], ["O", "18f", 0.0124, 0.7087, 0.6883], ["O", "18f", 0.0816, 0.5394, 0.254], ["O", "18f", 0.0918, 0.5546, 0.5806], ["N", "18f", 0.0394, 0.9487, 0.737], ["H", "18f", 0.0318, 0.2747, 0.2866], ["H", "18f", 0.0385, 0.609, 0.3075], ["H", "18f", 0.0786, 0.8929, 0.8616], ["H", "18f", 0.0929, 0.9001, 0.6321], ["H", "18f", 0.0937, 0.5438, 0.1527], ["H", "18f", 0.1081, 0.557, 0.6796], ["S", "18f", 0.0874, 0.8849, 0.2542]], "relaxed_in": "r²SCAN+rVV10", "starting_structure": "a calculated one from the Materials Project"}, "values": {"electron_mass_mₑ": 20, "electron_masses_by_direction_mₑ": {"in the ab plane": 16, "along c": 45}, "electron_density_of_states_mass_mₑ": 16, "effective_density_of_conduction_states_at_300_K_per_cm3": 1.6e+21, "conduction_bottom_at": "zone-boundary point k = (0.5, 0, 0.5)", "distance_to_the_next_conduction_band_eV": 0.0, "hole_mass_mₑ": 38, "hole_masses_by_direction_mₑ": {"in the ab plane": "over 50", "along c": 16}, "hole_density_of_states_mass_mₑ": 15, "effective_density_of_valence_states_at_300_K_per_cm3": 1.4e+21, "valence_top_at": "near k = (0.99, −0.01, 0.05)", "distance_to_the_next_valence_band_eV": 0.0}, "ground_state": {"method": "r²SCAN+rVV10", "program": "dft", "energy_above_hull_meV_per_atom": 56, "magnetic_order": "none"}, "notes_on_the_results": {"notes": ["Holes, whose edge lies at a point near k = (0.99, −0.01, 0.05): 110 mₑ in the ab plane and 16.5 along c, with a harmonic mean of 38.0. Their density-of-states mass, with all bands and valleys, is 14.8 mₑ. At the edge's own wavevector, the next band lies 0.12 eV lower. Among the states within 0.1 eV of the edge, that vertical distance falls to zero.", "A check of the slopes at some points suggests that the interpolation makes the electrons about 9% too heavy."], "on_the_method": {"known_error": "We have no test on bands as narrow as its electrons' and holes', whose masses depend strongly on the functional, and whose real carriers often hop as small polarons."}}, "run_times": {"this_property": ["r²SCAN+rVV10 single point with band energies, 5 runs (78 atoms, 3×3×3 k-mesh): from 9 s (bands at 1 k-point) to 1.9 min (bands at 320 k-points) on 16 vCPUs (AMD EPYC), summing to 5.3 min.", "BoltzTraP2, band interpolation and Boltzmann transport (78 atoms, 14 bands, 92 irreducible k-points): 5 s on 4 vCPUs (AMD EPYC).", "Together these used 85 vCPU-minutes."]}}